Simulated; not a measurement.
{"material": "CaAl₂ on AlN(000-1)", "family": "contacts to nitride semiconductors", "design": {"semiconductor": "AlN", "face": "(000-1)", "contact": "CaAl2"}, "name": "CaAl₂ on AlN(000-1)", "semiconductor": "AlN", "semiconductor_face": "(000-1)", "contact": "CaAl2", "contact_structure": "relaxed from COD 1010450", "contact_space_group": "Fd-3m", "spin": "none, so any magnetic order is left out", "terminating_element": null, "segregated_element": null, "method": "Periodic cells of alternating semiconductor and contact, each with two interfaces and its own orientation of the contact, which takes the strain. The learned potential PET-MAD chose each cell's endings and arrangement. Our DFT code then relaxed all but the semiconductor's middle in r²SCAN (PAW, 480 eV). A barrier joins r²SCAN's Fermi level to the bulk's HSE06 band edges through the electrostatic potential in that middle, with spin–orbit coupling in the valence edge. It is the named face's, and the interface energy is the mean of that face's and the opposite one's. The interface energy is against the bulk semiconductor and the strained contact, whose strain energy is the learned potential's, at the chemical potentials given, which are in the middle of any range that is left free, and against the pure element for any added atoms. That with no reservoir has each cell at the potentials that favour it least, of those that the two crystals allow. A relaxation has settled once its forces are under 0.12 eV/Å and the next step promises under 0.03 eV, or once they are under 0.35 eV/Å and two steps have gained under 0.03 eV.", "check_against_measurements": {"summary": "This method failed its comparison with measurements on such contacts. Against published electron barriers of 13 contacts on GaN and AlN, it was 1.16 eV off (root mean square), though studies of n-type and p-type layers differ by more than that among themselves. Within one study, the difference between two contacts was 1.00 eV off, which is worse than the 0.42 eV of predicting none. AlGaN₂, BN, most compounds and interface energies are unchecked. That comparison came before the search was made to favour stoichiometric faces, and a rerun of most of its cases was still worse than predicting none. The calculated gaps of GaN and AlN are 3.15 and 5.61 eV, against a measured 3.43 (Liu et al., MRS Proceedings) and 6.02 (Physical Review B 82, 075208, 2010). So these values are this method's, and aren't known to be a real contact's.", "properties": {}}, "notes": ["with one cell, the barrier is that of the arrangement found, and another search could give a different one", "on this polar face the barrier is rough, as the potential's slope in the semiconductor's middle is followed in a straight line to the face", "every interface is clean and at 0 K; the search lets the outer 3 to 4 Å of each crystal mix, which for a reactive metal can take up most or all of the contact, as that may be only 11 Å thick", "the search is short and can miss the lowest arrangement, and the barriers have no image lowering or band bending", "the k-mesh is shifted to leave out the zone's centre, so states at a band's very edge aren't sampled; a negative barrier means that the Fermi level lies in the band, and its size is rough", "VASP supplied the band edges' small steps from the k-mesh to the true extrema, and the spin–orbit shift", "in choosing the cells, any more or less N than a stoichiometric face has was priced at whichever end of the semiconductor's range of chemical potentials favours it least", "the search could add or remove outer atoms, so the element that meets the contact needn't be the one that usually ends this face"], "electron_barrier_eV": 1.47, "hole_barrier_eV": 4.14, "hse06_band_gap_eV": 5.61, "interface_energy_J_per_m2": 1.71, "interface_energy_with_no_reservoir_J_per_m2": 1.8, "values_are": "means over the cells", "cells_without_a_result": 0, "barrier_standard_error_eV": 0.27, "barrier_standard_error_is": "from the 0.27 eV by which such a contact's cells usually scatter", "chemical_potentials_against_the_elements_eV": {"Al": -0.27, "N": -2.99, "Ca": -0.55}, "cells": [{"contact_face": "(111)", "contact_strains_percent": [-4.7, -4.7], "area_angstrom2": 25.1, "formula": "Al40Ca7N27", "electron_barrier_eV": 1.47, "hole_barrier_eV": 4.14, "interface_energy_J_per_m2": 1.71, "rough_electron_barrier_at_the_opposite_face_eV": 2.15, "k_mesh": [6, 6, 1], "largest_force_eV_per_angstrom": 0.089, "relaxation_settled": true, "thickest_mixed_layer_angstrom": 0.0, "contact_atoms": 20, "contact_atoms_over_3.6_angstrom_from_the_semiconductors": 16, "structure_from_the_learned_potential": {"lattice_angstrom": [[4.659, 2.69, 0.0], [-4.659, 2.69, 0.0], [-1.563, 0.893, 38.914]], "species": ["Al", "Al", "Al", "Ca", "Ca", "Al", "Al", "Al", "Al", "N", "N", "N", "Al", "Al", "Al", "N", "N", "N", "Al", "Al", "Al", "N", "N", "N", "Al", "Al", "Al", "N", "N", "N", "Al", "Al", "Al", "N", "N", "N", "Al", "Al", "Al", "N", "N", "N", "Al", "Al", "Al", "N", "N", "N", "Al", "Al", "Al", "N", "N", "N", "Al", "Al", "Al", "N", "N", "N", "Al", "Ca", "Al", "Al", "Al", "Ca", "Al", "Ca", "Al", "Al", "Al", "Ca", "Al", "Ca"], "cartesian_positions_angstrom": [[2.34, 2.241, -15.343], [-2.323, 2.231, -15.339], [-0.004, 0.897, -15.336], [0.006, 3.583, -13.478], [1.56, 0.896, -12.604], [-1.549, 0.896, -12.571], [-1.496, 2.621, -10.246], [4.575, 2.675, -10.249], [1.586, 2.769, -10.248], [1.554, 0.895, -9.812], [0.002, 3.586, -9.661], [-1.551, 0.895, -9.544], [1.553, 0.897, -7.79], [0.001, 3.586, -7.732], [-1.552, 0.896, -7.671], [1.543, 2.671, -7.182], [-1.562, 2.708, -7.182], [-4.637, 2.689, -7.181], [-1.557, 2.699, -5.258], [0.012, -0.001, -5.258], [1.548, 2.681, -5.258], [1.553, 0.896, -4.682], [-1.553, 0.896, -4.706], [0.0, 3.586, -4.693], [1.553, 0.897, -2.781], [-1.553, 0.897, -2.781], [0.0, 3.586, -2.781], [-1.553, 2.69, -2.193], [0.0, 0.0, -2.193], [1.553, 2.69, -2.193], [-1.553, 2.69, -0.294], [0.0, 0.0, -0.294], [1.553, 2.69, -0.294], [1.553, 0.897, 0.294], [-1.553, 0.897, 0.294], [0.0, 3.586, 0.294], [1.553, 0.897, 2.193], [-1.553, 0.897, 2.193], [0.0, 3.586, 2.193], [-1.553, 2.69, 2.781], [0.0, 0.0, 2.781], [1.553, 2.69, 2.781], [-1.551, 2.691, 4.667], [-0.0, 0.0, 4.667], [1.554, 2.689, 4.667], [1.552, 0.893, 5.287], [-1.555, 0.899, 5.287], [0.003, 3.587, 5.287], [0.007, 3.588, 7.161], [-1.558, 0.903, 7.161], [-3.109, 3.58, 7.161], [-1.541, 2.705, 7.794], [1.56, 2.672, 7.795], [4.64, 2.693, 7.795], [-1.508, 2.75, 9.659], [1.583, 2.623, 9.659], [4.587, 2.699, 9.659], [-3.144, 3.492, 10.348], [-1.616, 0.978, 10.348], [0.102, 3.602, 10.349], [-3.106, 1.793, 11.616], [-0.001, 1.79, 12.255], [-2.332, 3.124, 14.107], [2.316, 3.139, 14.104], [0.003, 4.486, 14.109], [-0.004, 1.789, 15.836], [-1.557, 4.48, 16.474], [1.549, 4.479, 17.092], [3.878, 3.132, 18.85], [-0.78, 3.134, 18.85], [1.549, 1.789, 18.852], [1.548, 4.478, 20.615], [-0.005, 1.79, 21.223], [-1.558, 4.478, 21.853]]}, "structure_relaxed_in_r2scan": {"lattice_angstrom": [[4.659, 2.69, 0.0], [-4.659, 2.69, 0.0], [-1.571, 0.897, 38.885]], "species": ["Al", "Al", "Al", "Ca", "Ca", "Al", "Al", "Al", "Al", "N", "N", "N", "Al", "Al", "Al", "N", "N", "N", "Al", "Al", "Al", "N", "N", "N", "Al", "Al", "Al", "N", "N", "N", "Al", "Al", "Al", "N", "N", "N", "Al", "Al", "Al", "N", "N", "N", "Al", "Al", "Al", "N", "N", "N", "Al", "Al", "Al", "N", "N", "N", "Al", "Al", "Al", "N", "N", "N", "Al", "Ca", "Al", "Al", "Al", "Ca", "Al", "Ca", "Al", "Al", "Al", "Ca", "Al", "Ca"], "cartesian_positions_angstrom": [[2.345, 2.244, -15.343], [-2.319, 2.225, -15.337], [-0.006, 0.898, -15.349], [-0.002, 3.583, -13.5], [1.555, 0.896, -12.648], [-1.556, 0.896, -12.638], [-1.489, 2.623, -10.296], [4.566, 2.669, -10.293], [1.583, 2.781, -10.293], [1.551, 0.897, -9.811], [0.001, 3.587, -9.649], [-1.552, 0.899, -9.556], [1.553, 0.896, -7.83], [0.0, 3.586, -7.756], [-1.552, 0.897, -7.705], [1.545, 2.671, -7.17], [-1.564, 2.707, -7.17], [-4.638, 2.692, -7.17], [-1.559, 2.699, -5.272], [0.011, 0.001, -5.272], [1.548, 2.68, -5.272], [1.553, 0.897, -4.668], [-1.553, 0.897, -4.69], [0.0, 3.586, -4.679], [1.553, 0.897, -2.781], [-1.553, 0.897, -2.781], [0.0, 3.586, -2.781], [-1.553, 2.69, -2.193], [0.0, 0.0, -2.193], [1.553, 2.69, -2.193], [-1.553, 2.69, -0.294], [0.0, 0.0, -0.294], [1.553, 2.69, -0.294], [1.553, 0.897, 0.294], [-1.553, 0.897, 0.294], [0.0, 3.586, 0.294], [1.553, 0.897, 2.193], [-1.553, 0.897, 2.193], [0.0, 3.586, 2.193], [-1.553, 2.69, 2.781], [0.0, 0.0, 2.781], [1.553, 2.69, 2.781], [-1.552, 2.691, 4.681], [-0.0, 0.0, 4.681], [1.555, 2.689, 4.681], [1.552, 0.894, 5.276], [-1.554, 0.9, 5.276], [0.004, 3.586, 5.275], [0.009, 3.587, 7.175], [-1.556, 0.903, 7.177], [-3.108, 3.58, 7.177], [-1.541, 2.704, 7.766], [1.562, 2.675, 7.766], [4.644, 2.69, 7.765], [-1.511, 2.748, 9.666], [1.586, 2.627, 9.666], [4.593, 2.694, 9.664], [-3.143, 3.5, 10.298], [-1.605, 0.974, 10.297], [0.098, 3.597, 10.303], [-3.098, 1.789, 11.676], [-0.003, 1.788, 12.257], [-2.33, 3.125, 14.056], [2.306, 3.129, 14.059], [-0.008, 4.494, 14.071], [-0.013, 1.789, 15.824], [-1.562, 4.479, 16.422], [1.544, 4.478, 17.031], [3.872, 3.134, 18.809], [-0.789, 3.131, 18.811], [1.541, 1.79, 18.812], [1.538, 4.478, 20.592], [-0.017, 1.789, 21.202], [-1.562, 4.479, 21.795]]}}], "notes_on_the_results": {"notes": ["the search could add or remove atoms at the chemical potentials given, as if from a reservoir, and the interface energy includes what that gained; had the two crystals been their only source, with pure elements left over, the same cells would give 1.80 J/m², or less if those elements reacted in turn"]}, "run_times": ["structure search with the learned potential PET-MAD (74 atoms): 328 s on 16 vCPUs (AMD EPYC).", "r²SCAN relaxation in our DFT code (74 atoms): 99 s on 16 vCPUs (AMD EPYC).", "r²SCAN single point in our DFT code (74 atoms): 92 s on 16 vCPUs (Intel Xeon)."]}